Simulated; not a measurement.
{"formula": "YRh2Ge2", "space_group": "I4/mmm", "property": "Bader charges", "method": {"name": "r²SCAN, with Bader's analysis of the density", "program": "our DFT code", "known_error": "In our tests on over 100 crystals, our DFT code's and VASP's mean charges of an element differed by 0.01 e in the median, and by about 0.3 e at most, in perchlorates, where our DFT code's match a calculation with all the electrons."}, "notes": ["A Bader charge is not an oxidation state: in a salt it's usually smaller, and in an alloy it also counts how the atoms share the space.", "Our own script averages the atoms' charges, and gives any maximum of the density on a bond between two like atoms of a non-metal or metalloid to those atoms.", "Electrons between the atoms, as in an electride, count as an atom's unless the density has a maximum there."], "values": {"mean_charges_e": {"Y": 1.77, "Rh": -0.7, "Ge": -0.18}, "mean_basin_volumes_Å3": {"Y": 15.5, "Rh": 18.8, "Ge": 17.0}}, "structure": {"cell": {"a": 4.109, "c": 10.304}, "sites": [["Y", "2a", 0, 0, 0], ["Rh", "4d", 0, 0.5, 0.25], ["Ge", "4e", 0, 0, 0.3779]], "relaxed_in": "r²SCAN", "starting_structure": "a measured one from the Crystallography Open Database"}, "ground_state": {"method": "r²SCAN", "program": "our DFT code", "energy_above_hull_meV_per_atom": 0, "magnetic_order": "none"}, "run_times": {"this_property": ["Our DFT code, r²SCAN single point with Bader charges (5 atoms, 972 k-points): 14 s on 4 vCPUs (Intel Xeon)."]}}